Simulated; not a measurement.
{"material": "ZrO2 with Ca on 6.25% of the cation sites and compensating vacancies on 3.12% of the O sites, as a (111) film at -2% biaxial strain", "series": ["ZrO2 with n Ca on cation sites and n anion vacancies, in a cell of 32 formula units, as a (111) film at -2% strain: the number n changes", "Fluorite oxides with 2 Ca on cation sites and 2 anion vacancies, in a cell of 32 formula units, as a (111) film at -2% strain: the host changes", "ZrO2 with 2 X on cation sites and 2 anion vacancies, in a cell of 32 formula units, as a (111) film at -2% strain: the element X changes", "ZrO2 with 2 Ca on cation sites and 2 anion vacancies, in a cell of 32 formula units, as a (111) film: the strain changes"], "method": "Plane-wave PAW DFT in our DFT code, with static nuclei, in a neutral periodic cell of 32 formula units, Zr30Ca2O62. Structures were searched with the learned potential PET-MAD, which also proposed the steps, and relaxed on r²SCAN+rVV10's forces at the k-point (¼, ¼, ¼). Values in r²SCAN, PBEsol and LDA are each relaxed again in that functional, on its own lattice, and HSE06's are single points on the r²SCAN+rVV10 structures. Energies, gaps and charges are taken on four k-points that include Γ, after a search for lower electronic states, which also tries spin in the main method, and in the others if the gap is narrow. A gap is between the last filled and the first empty level there, a defect's included. The smooth cutoff is centred at 570 eV, or 510 eV in HSE06. The film is a bulk cell with no surfaces, whose plane is held at this strain from the same composition's stress-free polar phase (positive is tensile). It can stretch and shear out of that plane. The polar phase's long axis is a, its polar and spacer layers alternate along b, and its polar axis is c. Space groups are those of the pure oxides. Each phase was tested for a plateau by relaxing its atoms further, towards 0.001 eV/Å, and then its cell if they moved, and any fall of over 0.5 meV per formula unit was kept. The cations are in one fixed quasi-random arrangement. Coordinations are Hoppe's effective ones, with their weighted bond lengths. PET-MAD tried each compensating vacancy or guest anion on each site in turn, separately in each stress-free phase. With several such vacancies that reaches only a few of their arrangements, so a phase's lowest one may lie several to tens of meV per formula unit under the one that is given. The search for the tetragonal phase leans against forms in which Hf and Zr lose their eighth bond, and of two searches for a sevenfold phase, one that keeps it whole is preferred to one that half collapses. Each rival phase is clamped to the same plane, in the lowest of the orientations that fit it best. The polar phase has the film's named orientation, and is listed again in its own lowest one, which is the fair match for its rivals. Lattices are in the first one's axes. The orientations that are tried follow the pure phase's shape and symmetry, so with dopants or vacancies an untried one can lie lower. The other methods keep the main one's orientations, which needn't be their lowest, as the functionals differ in how far they favour a denser one. A phase that wasn't found may last in an orientation that fits less well. Two cells' levels are lined up by the mean electrostatic potential at their O atoms. There is no vibrational, surface or interface energy.", "known_errors": ["The checks against measurements give mean differences, for r²SCAN+rVV10 unless another method is named. Our marks were set beforehand. A value's is in brackets, and changes between compositions or stresses have to be within 50% of their size, with 80% going the right way.", "The polar phase's lattice constants, against measured ones of HfO2 with Ce, Y or Zr and of ZrO2: 0.6% off on 16 values (mark 1%). This met our marks.", "The HSE06 gap, against a film of Hf0.5Zr0.5O2: 6% too high on 1 value (mark 10%). This met our marks.", "The tetragonal phase's energy over the monoclinic's at 0 K, against the heats of that change in hot HfO2 and ZrO2: 28% too high on 2 values (mark 30%); the change is 98% off. This missed our marks.", "Whether the dopants with which one lab found a high remanent polarisation (Y, La, Sr, Ba, Nd, Sm and Er) favour polar over monoclinic HfO2, at 6.25%, more than those with a low one (Al, Ga, In, Mg, Co and Ni): 42 of 42 pairs go the right way. This met our marks. The order within either group wasn't tested.", "Which way HfO2's phases move with more Y, Sr, Ba, Mg or Ce, against experiment: 5 of 6 go the right way. This met our marks. The wrong one is Mg's.", "Other dopants weren't checked, nor the effects of vacancies or strain.", "VASP's r²SCAN+rVV10 differs by 6% on 23 energies (of 36 meV per formula unit on average).", "In undoped crystals, on 33 energies (of 47 meV per formula unit on average), the differences from the RPA are 6% for r²SCAN+rVV10, 33% for r²SCAN, 13% for PBEsol, 35% for LDA and 50% for HSE06.", "A doped cell's stress-free phases are searched twice, the second time harder. So a lower form may remain.", "Another quasi-random arrangement of the dopants changed 84 energies between phases by 24% on average, and 28 meV per formula unit at most."], "doubts": ["Some of these results are doubtful; see the notes after them."], "energy_over_the_antipolar_phase_meV_per_formula_unit": {"tetragonal (P4₂/nmc)": {"r²SCAN+rVV10": -29.1, "r²SCAN": -25.2, "PBEsol": -29.7, "HSE06": -28.8, "methods_agree_on_the_sign": "yes among these, but there is no value in LDA"}}, "lowest_of_these": {"r²SCAN+rVV10": "tetragonal", "r²SCAN": "tetragonal", "PBEsol": "tetragonal", "HSE06": "tetragonal"}, "phases": {"polar orthorhombic (Pca2₁)": {"search": "PET-MAD relaxed 1 start, of which 0 kept this phase, and r²SCAN+rVV10 refined 1.", "not_found": "In r²SCAN+rVV10 it relaxed to a structure nearer to the cubic phase. It ended 0.31 Å rms from the pure cubic phase, with 3 atoms over 0.7 Å from its sites, and 14% of the way to the polar phase. That end lies at -11.2 meV per formula unit from the antipolar phase."}, "monoclinic (P2₁/c)": {"search": "PET-MAD relaxed 3 starts, of which 0 kept this phase, and r²SCAN+rVV10 refined 1.", "not_found": "In r²SCAN+rVV10 it relaxed to a structure nearer to the tetragonal phase. It ended 0.21 Å rms from the pure tetragonal phase, with 1 atom over 0.7 Å from its sites, and 13% of the way to the antipolar phase. That end lies at -17.4 meV per formula unit from the antipolar phase."}, "antipolar orthorhombic (Pbca)": {"search": "PET-MAD relaxed 30 starts, of which 30 kept this phase, and r²SCAN+rVV10 refined 4.", "r²SCAN+rVV10": {"a_b_c_A": [5.223, 5.027, 5.106], "angles_deg": [88.7, 88.0, 88.4], "volume_per_cation_site_A3": 33.48, "by_element": {"Ca": {"coordination": 6.2, "bond_A": 2.321, "bader_charge_e": 1.59}, "Zr": {"coordination": 6.6, "bond_A": 2.128, "bader_charge_e": 2.68}, "O": {"coordination": 3.4, "bond_A": 2.132, "bader_charge_e": -1.35}}, "mean_stress_in_the_plane_GPa": -6.2}, "r²SCAN": {"a_b_c_A": [5.236, 5.039, 5.12], "angles_deg": [88.7, 88.0, 88.4]}, "PBEsol": {"a_b_c_A": [5.211, 5.017, 5.096], "angles_deg": [88.7, 87.9, 88.3]}, "gap_eV": {"r²SCAN+rVV10": 4.18, "r²SCAN": 4.21, "PBEsol": 3.73, "HSE06": 5.32}, "lowest_sites_found": [{"what": "anion vacancy", "bonded_sites": ["Ca", "Zr", "Zr"], "nearest_dopant_A": 2.0, "nearest_vacancy_A": 6.5}, {"what": "anion vacancy", "bonded_sites": ["Ca", "Zr", "Zr"], "nearest_dopant_A": 2.0, "nearest_vacancy_A": 6.5}]}, "tetragonal (P4₂/nmc)": {"search": "PET-MAD relaxed 19 starts, of which 19 kept this phase, and r²SCAN+rVV10 refined 4.", "r²SCAN+rVV10": {"a_b_c_A": [5.117, 5.103, 5.14], "angles_deg": [87.5, 88.8, 88.7], "volume_per_cation_site_A3": 33.51, "by_element": {"Ca": {"coordination": 6.9, "bond_A": 2.351, "bader_charge_e": 1.59}, "Zr": {"coordination": 6.8, "bond_A": 2.148, "bader_charge_e": 2.69}, "O": {"coordination": 3.5, "bond_A": 2.157, "bader_charge_e": -1.35}}, "mean_stress_in_the_plane_GPa": -2.8, "rms_shift_from_the_pure_phase_A": 0.28, "share_of_Hf_and_Zr_with_eight_bonds_of_those_that_vacancies_allow": 0.58}, "r²SCAN": {"a_b_c_A": [5.129, 5.117, 5.16], "angles_deg": [87.4, 88.8, 88.8]}, "PBEsol": {"a_b_c_A": [5.104, 5.093, 5.126], "angles_deg": [87.5, 88.8, 88.7]}, "gap_eV": {"r²SCAN+rVV10": 4.38, "r²SCAN": 4.4, "PBEsol": 3.87, "HSE06": 5.51}, "lowest_sites_found": [{"what": "anion vacancy", "bonded_sites": ["Ca", "Zr", "Zr", "Zr"], "nearest_dopant_A": 2.1, "nearest_vacancy_A": 5.6}, {"what": "anion vacancy", "bonded_sites": ["Zr", "Zr", "Zr", "Zr"], "nearest_dopant_A": 4.3, "nearest_vacancy_A": 5.6}]}, "best-oriented polar": {"search": "PET-MAD relaxed 6 starts, of which 0 kept this phase, and r²SCAN+rVV10 refined 1.", "not_found": "In r²SCAN+rVV10 it relaxed to a structure nearer to the cubic phase. It ended 0.30 Å rms from the pure cubic phase, with 4 atoms over 0.7 Å from its sites, and 14% of the way to the polar phase. That end lies at -10.2 meV per formula unit from the antipolar phase."}, "non-polar orthorhombic (Pbcn)": {"not_found": "It wasn't found without stress, so it wasn't tried as a film."}}, "r²SCAN+rVV10_structure_of_the_polar_start's_end": {"cell_A": [[10.279, 0.218, 0.14], [0.046, 10.197, 0.14], [0.046, 0.218, 10.203]], "fractional_positions": {"Ca": "0.0022 0.0183 0.0208; 0.2356 0.5011 0.2634", "Zr": "0.0130 0.0037 0.5115; 0.0190 0.2493 0.2607; 0.0006 0.2536 0.7612; 0.0043 0.5163 0.0004; 0.9803 0.4974 0.4985; 0.0156 0.7668 0.2679; 0.0227 0.7520 0.7565; 0.2667 0.0003 0.2556; 0.2557 0.0114 0.7733; 0.2447 0.2661 0.0045; 0.2499 0.2482 0.5050; 0.2366 0.4959 0.7464; 0.2435 0.7529 0.0177; 0.2579 0.7579 0.5148; 0.5163 0.9976 0.0143; 0.5032 0.9982 0.5117; 0.4999 0.2562 0.2666; 0.4860 0.2563 0.7628; 0.4903 0.5050 0.0070; 0.4872 0.4985 0.5071; 0.4793 0.7354 0.2535; 0.4971 0.7437 0.7541; 0.7426 0.9751 0.2723; 0.7417 0.0216 0.7512; 0.7442 0.2462 0.0003; 0.7618 0.2353 0.4858; 0.7299 0.5029 0.2739; 0.7326 0.4929 0.7487; 0.7453 0.7392 0.0265; 0.7662 0.7604 0.5414", "O": "0.1627 0.1425 0.1418; 0.1244 0.1138 0.3832; 0.1325 0.1424 0.6341; 0.1244 0.1339 0.8762; 0.1021 0.3900 0.1305; 0.1190 0.3618 0.4011; 0.0936 0.3988 0.6452; 0.1219 0.3740 0.8834; 0.1051 0.6501 0.1213; 0.0888 0.6224 0.3860; 0.1359 0.6431 0.6300; 0.1371 0.6177 0.8789; 0.1302 0.8884 0.1527; 0.1437 0.8698 0.3904; 0.1278 0.8950 0.6403; 0.1370 0.8718 0.8855; 0.4248 0.1065 0.1610; 0.3695 0.1258 0.4013; 0.3886 0.1176 0.6527; 0.3656 0.1353 0.9074; 0.3836 0.3626 0.1172; 0.3857 0.3738 0.3803; 0.3472 0.3679 0.6250; 0.3712 0.3925 0.8702; 0.3682 0.6248 0.1402; 0.3535 0.6321 0.4006; 0.3836 0.6157 0.6510; 0.3844 0.6450 0.8990; 0.3678 0.8754 0.1157; 0.3971 0.8820 0.3727; 0.3757 0.8687 0.6227; 0.4137 0.8969 0.8653; 0.6785 0.0928 0.1128; 0.6211 0.1159 0.3708; 0.6329 0.1392 0.6195; 0.6101 0.1337 0.8735; 0.6443 0.3569 0.1545; 0.6281 0.3683 0.4085; 0.5883 0.3958 0.6589; 0.6201 0.3812 0.8987; 0.6135 0.6155 0.1243; 0.5895 0.6092 0.3672; 0.6298 0.6336 0.6173; 0.6389 0.6361 0.8723; 0.6121 0.8611 0.1564; 0.6432 0.8677 0.4117; 0.6219 0.8867 0.6574; 0.6883 0.8974 0.9123; 0.9057 0.2194 0.1072; 0.8738 0.1192 0.3597; 0.8859 0.1219 0.6185; 0.8626 0.1315 0.8679; 0.8787 0.3765 0.3579; 0.8426 0.3685 0.6174; 0.8729 0.4030 0.8818; 0.8577 0.5697 0.1309; 0.8355 0.6246 0.4027; 0.8867 0.6183 0.6568; 0.9040 0.6978 0.9125; 0.8660 0.8586 0.1480; 0.8945 0.8748 0.4088; 0.8746 0.8745 0.6724"}}, "notes_on_the_results": {"doubts": ["In LDA the stress-free polar phase wasn't kept, so it has no film.", "The cell that is listed as tetragonal is so only on average. It has distorted with the cell's own period, and only 58% of the Hf and Zr that could have eight bonds keep them. An undistorted tetragonal phase would lie higher."]}, "run_times": ["one phase's search with PET-MAD, and its r²SCAN+rVV10 relaxations in our DFT code, 5 runs (94 atoms): 1,024 to 2,749 s each on 4 vCPUs (AMD EPYC).", "one phase's search with PET-MAD, and its r²SCAN+rVV10 relaxations in our DFT code, 5 runs (94 atoms): 1,686 to 4,144 s each on 8 vCPUs (AMD EPYC).", "tighter r²SCAN+rVV10 relaxations of the phases in our DFT code, 3 runs (94 atoms): 71 to 76 s each on 8 vCPUs (AMD EPYC 9755, Intel Xeon).", "one phase's r²SCAN+rVV10 relaxations in our DFT code as a clamped film, with starts and steps from PET-MAD, 5 runs (94 atoms): 259 to 692 s each on 8 vCPUs (AMD EPYC, AMD EPYC 9755, Intel Xeon).", "r²SCAN+rVV10 single points in our DFT code, with a search for lower electronic states and Bader charges (94 atoms): 912 s on 8 vCPUs (AMD EPYC 9755).", "the phases, bands and saddle relaxed again in r²SCAN, in our DFT code, with steps from PET-MAD (94 atoms): 102 s on 8 vCPUs (AMD EPYC 9755).", "tighter r²SCAN relaxations of the phases in our DFT code (94 atoms): 110 s on 8 vCPUs (AMD EPYC 9755).", "r²SCAN single points in our DFT code, with a search for lower electronic states (94 atoms): 170 s on 8 vCPUs (AMD EPYC 9755).", "the phases, bands and saddle relaxed again in PBEsol, in our DFT code, with steps from PET-MAD (94 atoms): 90 s on 8 vCPUs (AMD EPYC 9755).", "tighter PBEsol relaxations of the phases in our DFT code (94 atoms): 92 s on 8 vCPUs (AMD EPYC 9755).", "PBEsol single points in our DFT code, with a search for lower electronic states (94 atoms): 44 s on 8 vCPUs (AMD EPYC 9755).", "the phases, bands and saddle relaxed again in LDA, in our DFT code, with steps from PET-MAD (94 atoms): 114 s on 8 vCPUs (AMD EPYC 9755).", "HSE06 single points in our DFT code, with a search for lower electronic states (94 atoms): 18 s on one H100."]}